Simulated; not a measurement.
{"property": "binding energies and charge levels of a defect pair", "host": "silicon", "formula": "Si", "space_group": "Fd-3m", "defect": "B on a site of Si next to Zn on a site of Si", "symbol": "B_Si–Zn_Si", "method": "The defects' values and the gaps are calculated by DFT, and not measured. The main ones are the hybrid HSE06's, with r²SCAN's beside them where those were obtained. The program is the DFT code, a plane-wave PAW code, at 420 eV, with one mean-value k-point in each supercell. In every functional the cell is held at r²SCAN's lattice, and the host's sites and the distances between them are r²SCAN's. At each charge r²SCAN relaxed many starts in the small cell (sites, bonds made or broken, spins and random moves), and the best of those in the main cell. HSE06 then relaxed the best few at the charges that might be stable, with further starts where a carrier might settle on one atom. In the main cell the lowest states' energies add r²SCAN's change from that k-point to a 2×2×2 mesh. Charged cells have Kumagai and Oba's correction (Phys. Rev. B 89, 195205), by our own code, with the static permittivity. Band edges are the perfect crystal's in the same functional, a hybrid's from a coarse mesh plus r²SCAN's change to a fine one, and they aren't shifted to the measured gap. As a check of the size, r²SCAN's lowest structures were relaxed again in the large cell. There is no spin–orbit coupling, dispersion term or vibrational energy. Each run's spin is collinear and fixed. Open shells with no net spin were tried only on dangling bonds in a covalent crystal, or where some moments had turned over by themselves. Holes on separate anions were mostly tried only with parallel spins, so their net spin is undecided.", "known_error": "Against 60 measured levels of pairs, most of them in Si and none a deep one in an oxide, this method's HSE06 missed by 0.09 eV on average and by at most 0.42, so close levels or spins may be in the wrong order, and 14 of the 60 came out metastable or at or beyond a band's edge. Against 18 measured binding energies HSE06 missed by 0.21 eV on average and by at most 0.74, nearly always binding too strongly. Other functionals' values weren't checked against measurements. Levels in wide-gap oxides and nitrides are probably less sure, since they move with the share of exact exchange. The large cell moved about 95% of r²SCAN's levels and bindings by 0.09 eV or less, though it tends to move a layered host's further. Searching 61 defects again, with three times the random moves, found a lower state in HSE06 for 5 of them, by 0.2 to 0.5 eV, and at 7 of 183 stable charges.", "definitions": "The two parts are nearest neighbours of their kinds of site, and an interstitial lies beside its partner or on an atom beside it. A binding energy is the separate parts' energy less the pair's, so it's positive where they attract. At a fixed charge the parts share it in the cheapest way that their counted states allow, which may leave a hole (h⁺) or an electron (e⁻) to the crystal. At a given Fermi level each has its own stable charge, and electrons come and go at that level. A neutral defect is the lowest of its neutral state and its charged ones with their carriers given to the crystal, at the band's edge or self-trapped. Each charge has the lowest sites, shape and spin that were found for it, so a level may join states on unlike sites. Levels are thermodynamic. Stable charges, structures and unlabelled values are HSE06's. A level at or just beyond an edge is of a localised state, and may lie inside the real gap, above all where HSE06's is too narrow. Another functional's values are for the same charges, from its own valence band, and may lie outside its own gap. They're left out where no such state was obtained in it, or its lowest isn't counted. A state isn't counted if a carrier has over 30% of its weight spread on the far half of the atoms, so shallow, hydrogen-like levels are missing, and such a donor or acceptor shows as charged across the gap. Nor is one in which the host breaks down at an extreme charge, by joining its anions with more holes than the parts bring or by further atoms leaving their sites, though most that have a milder charge's shape do count, as do most pairs with v_O at +2. Such states weren't searched in full. A state's energy is its cell's less the perfect cell's, with its electrons exchanged at the valence band's top and no reservoir for its atoms. Its nearest atoms are in Å from its middle. An atom's moment is the spin in its share of the cell, which can be a neighbour's dangling bond's. A small v is a vacancy.", "notes_with_values_in_HSE06_unless_they_name_another_method": ["Some of these results are doubtful; see the notes after them."], "band_gap_eV": {"HSE06": 1.14, "r2SCAN": 0.77}, "binding_energies": {"at_fixed_charge": [{"reaction": "B_Si(-1) + Zn_Si(+1) → B_Si–Zn_Si(0)", "binding_eV": {"HSE06": 0.47, "r2SCAN": 0.25, "r2SCAN_in_the_large_cell": 0.22}}, {"reaction": "B_Si(-1) + Zn_Si(0) → B_Si–Zn_Si(-1)", "binding_eV": {"HSE06": 0.25, "r2SCAN": 0.07, "r2SCAN_in_the_large_cell": 0.05}}, {"reaction": "B_Si(-1) + Zn_Si(-1) → B_Si–Zn_Si(-2)", "binding_eV": {"HSE06": -0.25, "r2SCAN": -0.31, "r2SCAN_in_the_large_cell": -0.32}}], "by_fermi_level_in_HSE06": [{"fermi_level": "the valence band's top", "reaction": "B_Si(-1) + Zn_Si(0) → B_Si–Zn_Si(0) + e⁻", "binding_eV": {"HSE06": 0.48}}, {"fermi_level": "mid-gap", "reaction": "B_Si(-1) + Zn_Si(-1) → B_Si–Zn_Si(-1) + e⁻", "binding_eV": {"HSE06": -0.01}}, {"fermi_level": "the conduction band's bottom", "reaction": "B_Si(-1) + Zn_Si(-2) → B_Si–Zn_Si(-2) + e⁻", "binding_eV": {"HSE06": -0.77}}], "between_neutral_defects_in_HSE06": {"binding_eV": {"HSE06": 0.48}, "with_their_carriers_in_the_crystal": ["B_Si(-1)"]}}, "stable_charges_in_HSE06": [0, -1, -2], "charge_transition_levels": [{"transition": "(0/-1)", "above_valence_band_eV": {"HSE06": 0.23, "r2SCAN": 0.11, "r2SCAN_in_the_large_cell": 0.13}, "below_conduction_band_in_HSE06_eV": 0.91}, {"transition": "(-1/-2)", "above_valence_band_eV": {"HSE06": 0.82, "r2SCAN": 0.56, "r2SCAN_in_the_large_cell": 0.57}, "below_conduction_band_in_HSE06_eV": 0.33}], "levels_at_or_just_beyond_an_edge_in_HSE06": [{"transition": "(+1/0)", "above_valence_band_eV": {"HSE06": -0.07, "r2SCAN": -0.09, "r2SCAN_in_the_large_cell": -0.11}, "below_conduction_band_in_HSE06_eV": 1.21}, {"transition": "(-2/-3)", "above_valence_band_eV": {"HSE06": 1.22, "r2SCAN": 0.99, "r2SCAN_in_the_large_cell": 0.99}, "below_conduction_band_in_HSE06_eV": -0.08}], "parts_alone": {"B_Si": {"stable_charges_in_HSE06": [-1], "charge_transition_levels": []}, "Zn_Si": {"stable_charges_in_HSE06": [0, -1, -2], "charge_transition_levels": [{"transition": "(0/-1)", "above_valence_band_eV": {"HSE06": 0.32, "r2SCAN": 0.18, "r2SCAN_in_the_large_cell": 0.2}, "below_conduction_band_in_HSE06_eV": 0.83}, {"transition": "(-1/-2)", "above_valence_band_eV": {"HSE06": 0.63, "r2SCAN": 0.45, "r2SCAN_in_the_large_cell": 0.46}, "below_conduction_band_in_HSE06_eV": 0.52}], "levels_at_or_just_beyond_an_edge_in_HSE06": [{"transition": "(+1/0)", "above_valence_band_eV": {"HSE06": 0.01, "r2SCAN": -0.06, "r2SCAN_in_the_large_cell": -0.04}, "below_conduction_band_in_HSE06_eV": 1.14}]}}, "states": [{"method": "HSE06, with r²SCAN's change to the finer mesh in its energy", "charge": 1, "stable_for_fermi_levels_eV": null, "net_spin_μB": 2, "structure": "One Zn lies on a 4-fold site of Si, with 3 Si at 2.48 to 2.52 Å and 1 B at 2.64 Å. One B lies 0.43 Å from a 4-fold site of Si, with 3 Si at 2.04 Å and 1 Zn at 2.64 Å. Those two atoms are 2.64 Å apart. Its largest moments, in μB, are 0.30 on Si, 0.28 on Zn, 0.22 on Si and 0.22 on Si.", "energy_eV": {"HSE06": -2199.055}, "of_which_Kumagai_Oba_correction_eV": 0.048}, {"method": "HSE06, with r²SCAN's change to the finer mesh in its energy", "charge": 0, "stable_for_fermi_levels_eV": [0.0, 0.23], "net_spin_μB": 1, "structure": "One Zn lies on a 4-fold site of Si, with 3 Si at 2.34 to 2.42 Å and 1 B at 2.98 Å. One B lies 0.49 Å from a 4-fold site of Si, with 3 Si at 2.04 Å. Those two atoms are 2.98 Å apart. Its largest moments, in μB, are 0.18 on Si, 0.17 on Si and 0.13 on Zn.", "energy_eV": {"HSE06": -2199.12}, "of_which_Kumagai_Oba_correction_eV": 0, "nearest_atoms": ["Zn 0.84 -0.87 0.87", "B -0.84 0.87 -0.87", "Si 0.68 1.84 -1.84", "Si -1.80 -0.65 -1.83", "Si -1.80 1.82 0.65", "Si -0.65 -2.15 2.15", "Si 2.23 0.66 2.12", "Si 2.23 -2.12 -0.66"], "next_state_found": {"method": "HSE06, with r²SCAN's change to the finer mesh in its energy", "higher_by_eV": {"HSE06": 0.07}, "net_spin_μB": 3, "structure": "One B lies on a 4-fold site of Si, with 3 Si at 2.04 to 2.05 Å and 1 Zn at 2.23 Å. One Zn lies 0.41 Å from a 4-fold site of Si, with 1 B at 2.23 Å and 3 Si at 2.54 to 2.57 Å. Those two atoms are 2.23 Å apart. Its largest moments, in μB, are 0.40 on Zn, 0.35 on B, 0.34 on Si, 0.30 on Si and 0.30 on Si."}}, {"method": "HSE06, with r²SCAN's change to the finer mesh in its energy", "charge": -1, "stable_for_fermi_levels_eV": [0.23, 0.82], "net_spin_μB": 0, "structure": "One B lies 0.49 Å from a 4-fold site of Si, with 3 Si at 2.04 Å. One Zn lies on a 4-fold site of Si, with 3 Si at 2.35 Å and 1 B at 3.01 Å. Those two atoms are 3.01 Å apart.", "energy_eV": {"HSE06": -2198.886}, "of_which_Kumagai_Oba_correction_eV": 0.13, "nearest_atoms": ["B -0.87 0.87 0.87", "Zn 0.87 -0.87 -0.87", "Si -1.83 -0.65 1.83", "Si 0.66 1.82 1.82", "Si -1.82 1.82 -0.66", "Si 2.13 0.65 -2.14", "Si 2.13 -2.12 0.66", "Si -0.66 -2.12 -2.13"], "next_state_found": {"method": "HSE06, with r²SCAN's change to the finer mesh in its energy", "higher_by_eV": {"HSE06": 0.2}, "net_spin_μB": 2, "structure": "One B lies on a 4-fold site of Si, with 3 Si at 2.03 to 2.04 Å and 1 Zn at 2.31 Å. One Zn lies 0.33 Å from a 4-fold site of Si, with 1 B at 2.31 Å and 3 Si at 2.39 to 2.50 Å. Those two atoms are 2.31 Å apart. Its largest moments, in μB, are 0.38 on B, 0.27 on Zn, 0.24 on Si and 0.24 on Si."}}, {"method": "HSE06, with r²SCAN's change to the finer mesh in its energy", "charge": -2, "stable_for_fermi_levels_eV": [0.82, 1.14], "net_spin_μB": 1, "structure": "One B lies on a 4-fold site of Si, with 3 Si at 2.03 Å and 1 Zn at 2.41 Å. One Zn lies on a 4-fold site of Si, with 3 Si at 2.40 Å and 1 B at 2.41 Å. Those two atoms are 2.41 Å apart. Its largest moments, in μB, are 0.41 on B and 0.14 on Zn.", "energy_eV": {"HSE06": -2198.07}, "of_which_Kumagai_Oba_correction_eV": 0.459, "nearest_atoms": ["B -0.69 0.69 0.69", "Zn 0.69 -0.69 -0.69", "Si -1.75 -0.69 1.75", "Si 0.69 1.75 1.75", "Si -1.75 1.75 -0.69", "Si 2.15 -2.14 0.56", "Si -0.56 -2.14 -2.15", "Si 2.14 0.55 -2.14"], "next_state_found": {"method": "HSE06, with r²SCAN's change to the finer mesh in its energy", "higher_by_eV": {"HSE06": 0.22}, "net_spin_μB": 1, "structure": "One Zn lies 0.45 Å from a 4-fold site of Si, with 1 B at 2.12 Å and 3 Si at 2.43 to 2.59 Å. One B lies on a 4-fold site of Si, with 3 Si at 2.02 to 2.03 Å and 1 Zn at 2.12 Å. Those two atoms are 2.12 Å apart. Its largest moments, in μB, are 0.34 on Si and 0.12 on Zn."}}, {"method": "HSE06, with r²SCAN's change to the finer mesh in its energy", "charge": -3, "stable_for_fermi_levels_eV": null, "net_spin_μB": 0, "structure": "One B lies on a 4-fold site of Si, with 3 Si at 2.02 Å and 1 Zn at 2.15 Å. One Zn lies 0.41 Å from a 4-fold site of Si, with 1 B at 2.15 Å and 3 Si at 2.42 Å. Those two atoms are 2.15 Å apart.", "energy_eV": {"HSE06": -2196.851}, "of_which_Kumagai_Oba_correction_eV": 0.986}], "search": {"charges_tried": [-5, -4, -3, -2, -1, 0, 1, 2, 3], "r2SCAN_relaxations_in_the_small_cell": 370, "r2SCAN_relaxations_in_the_main_cell": 42, "HSE06_relaxations": 18}, "host_crystal": {"lattice": "relaxed in r²SCAN", "primitive_cell_Å": ["0.0000 2.7221 -2.7221", "-2.7221 -2.7221 0.0000", "0.0000 2.7221 2.7221"], "atoms_Å": ["Si -2.0415 0.6805 -2.0416", "Si -0.6805 2.0416 2.0416"], "static_permittivity_in_r2SCAN_xx_yy_zz": [11.7, 11.7, 11.7], "supercells": {"small": {"atoms": 64, "nearest_image_Å": 10.9}, "main": {"atoms": 216, "nearest_image_Å": 16.3, "matrix": [[-3, -6, -3], [-3, 0, 3], [-3, 0, -3]], "k_point": [0.23, -0.23, -0.25]}, "large": {"atoms": 512, "nearest_image_Å": 21.8}}}, "notes_on_the_results": {"notes_with_values_in_HSE06_unless_they_name_another_method": ["B_Si–Zn_Si(+1) has another spin within 0.1 eV, so its spin is undecided.", "B_Si–Zn_Si(0) has another spin within 0.1 eV, so its spin is undecided.", "Zn_Si(+1) has another spin within 0.1 eV, so its spin is undecided."]}, "run_times": ["search of many r²SCAN relaxations, four at a time, in the small cell, 13 runs (64 atoms): 269 to 970 s each on 16 vCPUs (AMD EPYC).", "r²SCAN relaxation, in the main cell, 46 runs: 70 to 459 s each on 8 vCPUs (AMD EPYC, Intel Xeon).", "HSE06 band edges, in the primitive cell (2 atoms): 7 s on 32 vCPUs (AMD EPYC).", "r²SCAN band edges, in the primitive cell, 2 runs (2 atoms): 6 to 14 s each on 32 vCPUs (AMD EPYC).", "HSE06 relaxation, in the main cell, 19 runs: 7 to 36 s each on one H100.", "r²SCAN single point, in the main cell on 2×2×2 k-points, 30 runs: 77 to 435 s each on 16 vCPUs (AMD EPYC, Intel Xeon).", "r²SCAN single point, in the main cell, 12 runs: 63 to 193 s each on 8 vCPUs (AMD EPYC, Intel Xeon).", "r²SCAN relaxation, in the large cell: 113 s on 32 vCPUs (AMD EPYC).", "r²SCAN relaxation, in the large cell, 5 runs: 9 to 19 s each on one H100."]}